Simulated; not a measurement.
{"what": "the F 1s, Ge 2p and O 1s XPS lines at a defect", "defect": "a dangling bond on Ge, backed by three Ge", "passivant": "F", "place": "0.3 Å into the Ge from interface 1, the upper (001) face of Ge under Al₂O₃", "stack": "Al₂O₃ on Ge(001)", "series": ["XPS lines: one dangling bond's passivants (at H104, a dangling bond on Ge, backed by three Ge) in a stack of Al₂O₃ on Ge(001), by the passivant", "XPS lines: F on the dangling bonds in a stack of Al₂O₃ on Ge(001)"], "model": "The clean cell has 242 atoms and is 11.4 × 11.4 Å in the plane. It repeats 17 Å of Ge and 13 Å of amorphous Al₂O₃, with no vacuum. The cell is a periodic stack of 17 Å of Ge(001), at its own r²SCAN lattice in the plane, and 13 Å of amorphous Al₂O₃, of about 3.1 g/cm³. The channel's two faces have 25 Ge–O and 4 Ge–H bonds, and 2 Ge–Ge between their own atoms. The film has just enough oxygen to close every shell. The learned potentials NEP89 and PET-MAD melted the film and cooled it over about 140 ps, with restraints that kept the faces' chosen bonds, the layers and a small dipole, and kept it from crystallising. It was chosen from several such quenches for a clean gap and a weak field in the channel, in r²SCAN. r²SCAN made and undid 12 defects in it, to let it settle, and relaxed its atoms and its period. A real interface has many local structures, and this is only one model. ", "method": "XPS binding energies by ΔSCF in VASP 6.6.1, with plane waves to 420 eV and PAW potentials, in the screened hybrid HSE06, the meta-GGA r²SCAN and the GGA PBEsol, each self-consistent. A binding energy is the total energy with one core electron taken from one atom, less the ground state's, with the atoms held. The valence electrons relax about the hole. The hole is spherical and has no spin, and the other core electrons are frozen, so there are no multiplets, spin–orbit splittings, satellites or widths. The structures were relaxed beforehand in our DFT code's HSE06. The runs have the one k-point (¼, ¼, ¼). The electron leaves the cell, and the hole's periodic images are removed by this study's own solution of Komsa and Pasquarello's model, with the layers' calculated optical permittivities. That leaves a lone hole at its nearest interface, with the thick layer on each side going on for ever, and with any layer of under 8.5 Å between them as it is. No layer has free carriers. The defect has the lowest form that a search found near its site, from starts that were built by rule or proposed by learned potentials. It's named as it was built, and its bonds show what it became. Only a few of the added and near atoms have a hole. Most near ones were picked for a bond to an added atom or for the largest change of their potential in our DFT code, so they aren't typical. Each charge has the spin that a search for lower electronic states found in our DFT code, and keeps it with the hole. Of the charges that stayed at the defect, those given are up to three that HSE06 has lowest as the Fermi level crosses the gap of Ge, with the one at its top, and the neutral one of a bare O vacancy. None under −4 was tried, and those over +4 only for some impurities and added protons. The defect's own images are removed by that model too, with static permittivities, and its cell is lined up with the clean stack at the far atoms. The PAW files are Al_GW, F, Ge_d_GW, H and O. VASP's warning from BRMIX comes once, as a charged cell's run starts from neutral atoms' densities, and is harmless there. Where mixing didn't settle, a run went on by direct minimisation, and any error from FEXCP is that first try's.", "known_errors": "Against measurements, this study's HSE06 values (r²SCAN's at metals) were off on average by 0.32 eV (28.4%) in 55 shifts of atoms at interfaces or defects (with the right sign in 50 of the 51 of 0.3 eV or more), 0.33 eV (12.1%) in 16 shifts between layers (with the right sign in 16 of the 16 of 0.3 eV or more) and 0.42 eV (42% of a typical shift of 1 eV) in 38 lines counted from another element's or from a metal's Fermi level. Our marks are 25% with nine right signs in ten for each of the first two groups, and 0.5 eV for the third. By those, the first misses. Without GeO₂'s values, whose miss led us to change Ge's PAW file, the first group was 0.29 eV (26.6%) off, and the first misses. 49 more measured values have no calculated one. A measured peak's assignment to a bonding is itself often inferred, and some were measured on another shell, as Ga's and Ge's 3d. Of the shifts in the first two groups, Ge's 5 were 0.70 eV (39%) off, too small; O's 12 were 0.50 eV (32.1%) off. As a test of the frozen core, HSE06's shifts between gas molecules were set against all-electron ΔSCF in PySCF: F 1s was, on average over 9 shifts, 0.05 eV (3%) off, mostly too large; Ge 2p was, on average over 4 shifts, 0.04 eV (1%) too large; O 1s was, on average over 15 shifts, 0.02 eV (1%) off. In r²SCAN, a cell of twice the area moved six shifts in three clean stacks by up to 0.04 eV (4% of a shift of 1 eV), and a 4 × 4 mesh of k-points by up to 0.01. A shift between two layers includes this model's interface dipole. Its error can only be judged from the band offsets, which have the functional's own error too. In our DFT code's HSE06 its barrier for holes from Ge into amorphous Al₂O₃, as a mean over its interfaces, is 0.90 eV (28%) under one laboratory's measurement. Over this study's defects the size checks average 0.02, 0.03 and 0.07 eV at charges 0, ±1 and ±2 (about 9, 3 and 6% of the initial-state changes), though far-reaching forms have none. At ±3 and ±4, where few have one, the correction for the defect's images averages 0.4 eV (25%). No higher charge has one, so those are the least sure. ", "notes": ["With the defect in charge 0, 4 bonds beyond the defect's own atoms have formed or broken, so the changes include a rearrangement of the stack.", "A hole and its periodic images can pull an empty level under the filled ones, and the lowest state then has electrons in that level, which sudden photoemission need not put there. Where that happened or was likely, or the run didn't settle, the value is instead that of the state which direct minimisation reaches from the ground state's orbitals, with no empty bands, of which VASP warns. That is so in PBEsol for Ge93 in charge 0."], "conventions": "A shift is positive where the binding energy is higher, and counts from a layer's mean line in the clean stack: Ge 2p from that of the Ge and O 1s from that of the amorphous Al₂O₃. A mean line is that of the layer's regular inner atoms, with their mean initial state and the mean screening of up to three of them. A shift's initial-state part is that of the core's Kohn–Sham level in the ground state, and its final-state part is the rest, which comes from how the hole is screened. Each binding energy is calculated as a difference from the same line in a gas, and put on an absolute scale by the measured F 1s at 694.23 eV in HF (as given in Huang, J. Chem. Theory Comput., 20, 7990, 2024) and O 1s at 539.9 eV in H₂O (as given in Huang, J. Chem. Theory Comput., 20, 7990, 2024). A shift uses no measured value. The valence edge of Ge is its bulk's, at the layer's middle in the clean stack, in each functional's own bands, and a crystal's includes spin–orbit coupling. Its distance from this cell's last filled level is our DFT code's, with r²SCAN's for PBEsol. A measurement from the Fermi level is higher by that level's height over the edge. An IAO charge is an atom's charge in our DFT code's intrinsic atomic orbitals, in HSE06, without the hole. Atoms keep their numbers in the clean stack. A depth counts from the plane that divides two layers, which an interface's own atoms can lie on either side of. Interface 1 is the upper (001) face of Ge under Al₂O₃. Interface 2 is the lower (001) face of Ge under Al₂O₃. Added atoms follow the last. A change is an atom's binding energy with the defect, less its own in the clean stack. Places in Å count from the defect's centre, with z across the layers.", "mean_lines_of_the_clean_stack": [{"line": "Ge 2p", "layer": "Ge", "inner_atoms": 64, "of_which_a_hole_counts_in_the_mean": 1, "shift_eV": "the zero", "Ge 2p binding energy from the valence edge of Ge, less that of gaseous GeH₄ from the vacuum, eV": {"HSE06": -7.52, "r²SCAN": -7.44, "PBEsol": -7.23}, "standard_deviation_of_their_initial_state_shifts_in_PBEsol_eV": 0.06, "slope_of_the_layer's_initial_state_shifts_along_z_in_PBEsol_eV_per_nm": 0.0, "part of the line that is screening by the other layers, in the continuum model, eV": 0.02}, {"line": "O 1s", "layer": "amorphous Al₂O₃", "inner_atoms": 52, "of_which_a_hole_counts_in_the_mean": 3, "shift_eV": "the zero", "O 1s binding energy from the valence edge of Ge, eV": {"HSE06": 530.68, "r²SCAN": 530.97, "PBEsol": 531.19}, "standard_deviation_of_their_initial_state_shifts_in_PBEsol_eV": 0.46, "slope_of_the_layer's_initial_state_shifts_along_z_in_PBEsol_eV_per_nm": 0.0, "part of the line that is screening by the other layers, in the continuum model, eV": -0.18}], "the_same_atoms_in_the_clean_stack": [{"atom": "Ge93", "place": "0.7 Å into the Ge from interface 1", "bonds_angstrom": {"H104": 1.517, "Ge87": 2.408, "Ge82": 2.411, "Ge94": 2.502}, "iao_charge": 0.1, "Ge 2p shift, eV": {"HSE06": -0.4, "r²SCAN": -0.4, "PBEsol": -0.39}, "parts_of_PBEsol's_shift_eV": {"initial_state": -0.46, "final_state": 0.07}}, {"atom": "O189", "place": "2.5 Å into the amorphous Al₂O₃ from interface 1", "bonds_angstrom": {"Al147": 1.684, "Al153": 1.717}, "bond_angles_degrees": [120], "iao_charge": -0.96, "O 1s shift, eV": {"HSE06": -2.04, "r²SCAN": -2.03, "PBEsol": -1.93}, "parts_of_PBEsol's_shift_eV": {"initial_state": -1.57, "final_state": -0.36}}], "with_the_defect": [{"charge": "0", "net_spin_moment_mu_B": 0, "Fermi levels at which our DFT code's HSE06 has it lowest of the charges that stayed at the defect, in eV over the valence edge of Ge where that layer comes nearest, in a gap of 0.67 eV": [0.0, 0.67], "place": "0.1 Å into the amorphous Al₂O₃ from interface 1", "new_bonds_angstrom": {"Ge93–O189": 1.86, "Ge93–F243": 2.02, "Al120–O207": 1.87, "Al169–F243": 1.92}, "broken_bonds_angstrom": {"Ge94–O131": 2.79, "Al123–O220": 2.9, "O207–Al209": 2.75}, "atoms_with_a_hole": [{"atom": "F243", "which": "added", "place": "0.4 Å into the amorphous Al₂O₃ from interface 1", "bonds_angstrom": {"Al169": 1.919, "Ge93": 2.021}, "bond_angles_degrees": [126], "iao_charge": -0.53, "F 1s binding energy from the valence edge of Ge, eV": {"HSE06": 683.98, "r²SCAN": 684.3, "PBEsol": 684.42}}, {"atom": "Ge93", "which": "bonded to the added F", "place": "0.2 Å into the Ge from interface 1", "bonds_angstrom": {"O189": 1.862, "F243": 2.021, "Ge82": 2.486, "Ge87": 2.563, "Ge94": 2.688}, "iao_charge": 0.74, "Ge 2p shift, eV": {"HSE06": 0.81, "r²SCAN": 0.72, "PBEsol": 0.6}, "parts_of_PBEsol's_shift_eV": {"initial_state": 0.32, "final_state": 0.28}, "change_eV": {"HSE06": 1.21, "r²SCAN": 1.12, "PBEsol": 1.0}, "parts_of_PBEsol's_change_eV": {"initial_state": 0.77, "final_state": 0.23}}, {"atom": "O189", "which": "2.0 Å from the defect's centre", "place": "1.7 Å into the amorphous Al₂O₃ from interface 1", "bonds_angstrom": {"Al147": 1.816, "Ge93": 1.862, "Al153": 1.88}, "bond_angles_degrees": [110, 112, 136], "iao_charge": -0.81, "O 1s shift, eV": {"HSE06": -0.11, "r²SCAN": -0.19, "PBEsol": -0.22}, "parts_of_PBEsol's_shift_eV": {"initial_state": 0.73, "final_state": -0.95}, "change_eV": {"HSE06": 1.92, "r²SCAN": 1.84, "PBEsol": 1.72}, "parts_of_PBEsol's_change_eV": {"initial_state": 2.29, "final_state": -0.57}}], "near_atoms_angstrom": {"Ge93": [0.76, 0.61, -0.26], "F243": [-0.76, -0.61, 0.26], "O189": [0.82, 0.94, 1.57], "Ge82": [-0.87, 1.56, -1.88], "Al169": [-0.73, -1.96, 1.62], "O234": [1.05, -2.09, 1.33], "Ge87": [1.68, -1.15, -1.88], "Al147": [0.62, -0.04, 3.09], "O208": [-1.05, -0.74, 2.93], "O131": [0.57, 3.37, 0.74], "O103": [-2.02, -2.78, 0.83], "Al153": [1.6, 2.6, 1.96], "Ge94": [2.79, 2.34, -0.59], "Ge74": [-2.35, 0.13, -3.3], "O107": [3.7, -1.92, 0.6], "Ge92": [-2.79, -3.12, -0.64], "O105": [3.27, 2.67, 1.12], "O227": [-0.4, -3.42, 2.76], "Ge83": [-3.83, -1.23, -1.83]}, "PBEsol's initial-state changes of the near atoms' lines, with no hole, eV": {"Ge93 2p": 0.77, "O189 1s": 2.29, "Ge82 2p": 0.04, "Al169 2p": 0.11, "O234 1s": -0.09, "Ge87 2p": 0.07, "Al147 2p": 0.64, "O208 1s": -0.02, "O131 1s": -0.74, "O103 1s": -0.42, "Al153 2p": 0.58, "Ge94 2p": -0.17, "Ge74 2p": 0.05, "O107 1s": -0.05, "Ge92 2p": -0.16, "O105 1s": 0.01, "O227 1s": -0.41, "Ge83 2p": 0.09}}], "agreement_of_the_functionals_on_the_changes": {"margin": 0.1, "all methods": {"on_each_atom's_sign": {"agree": 2, "disagree": 0}, "on_each_pair's_order": {"agree": 1, "disagree": 0}}, "r²SCAN against HSE06": {"on_each_atom's_sign": {"agree": 2, "disagree": 0}, "on_each_pair's_order": {"agree": 1, "disagree": 0}, "mean_difference": -0.085, "mean_absolute_difference_as_percent_of_the_mean_size": 5.4, "mean_absolute_difference_in_changes_between_atoms_as_percent_of_their_mean_size": 1.4}, "PBEsol against HSE06": {"on_each_atom's_sign": {"agree": 2, "disagree": 0}, "on_each_pair's_order": {"agree": 1, "disagree": 0}, "mean_difference": -0.205, "mean_absolute_difference_as_percent_of_the_mean_size": 13.1, "mean_absolute_difference_in_changes_between_atoms_as_percent_of_their_mean_size": 1.4}}, "median minutes for one hole on 32 CPUs, with each functional starting from the last one's orbitals": {"PBEsol": 8.7, "r²SCAN": 11.1, "HSE06": 65.6}, "run_times": ["single points of the ground state in VASP, in PBEsol, then r²SCAN, then HSE06, 2 runs (242 atoms): 6,509 to 9,014 s each on 32 vCPUs (AMD EPYC, Intel Xeon).", "single points with a core hole in VASP, in PBEsol, then r²SCAN, then HSE06, 9 runs (242 atoms): 3,131 to 12,195 s each on 32 vCPUs (AMD EPYC, Intel Xeon).", "single points with a core hole and no empty bands in VASP, from PBEsol's ground state, in PBEsol (242 atoms): 416 s on 32 vCPUs (AMD EPYC)."]}